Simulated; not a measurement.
{"formula": "Zr6Ru5Ir", "space_group": "Immm", "property": "Bader charges", "method": {"name": "r²SCAN, with Bader's analysis of the density", "program": "our DFT code", "known_error": "In our tests on over 100 crystals, our DFT code's and VASP's mean charges of an element differed by 0.01 e in the median, and by about 0.3 e at most, in perchlorates, where our DFT code's match a calculation with all the electrons."}, "notes": ["Sites are numbered by element in the order of the structure's list, and are given only where an element's atoms differ by 0.05 e or more.", "A Bader charge is not an oxidation state: in a salt it's usually smaller, and in an alloy it also counts how the atoms share the space.", "Our own script averages the atoms' charges, and gives any maximum of the density on a bond between two like atoms of a non-metal or metalloid to those atoms.", "Electrons between the atoms, as in an electride, count as an atom's unless the density has a maximum there.", "The values leave out spin–orbit coupling."], "values": {"mean_charges_e": {"Zr": 1.58, "Ru": -1.5, "Ir": -2.0}, "charges_of_unlike_sites_e": {"Ru1": -1.46, "Ru2": -1.56, "Ru3": -1.46}, "mean_basin_volumes_Å3": {"Zr": 12.9, "Ru": 21.4, "Ir": 23.9}}, "structure": {"cell": {"a": 4.61, "b": 6.545, "c": 13.828}, "sites": [["Zr", "4g", 0, 0.2478, 0], ["Zr", "8l", 0, 0.2511, 0.3325], ["Ru", "2b", 0, 0.5, 0.5], ["Ru", "4i", 0, 0, 0.1667], ["Ru", "4j", 0.5, 0, 0.3337], ["Ir", "2c", 0.5, 0.5, 0]], "relaxed_in": "r²SCAN", "starting_structure": "a calculated one from the Alexandria database"}, "ground_state": {"method": "r²SCAN", "program": "our DFT code", "energy_above_hull_meV_per_atom": 17, "magnetic_order": "none"}, "run_times": {"this_property": ["Our DFT code, r²SCAN single point with Bader charges (12 atoms, 480 k-points): 17 s on 16 vCPUs (AMD EPYC)."]}}